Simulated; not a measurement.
{"formula": "Tl3VSe2S2", "space_group": "Fmm2", "property": "Bader charges", "method": {"name": "r²SCAN+rVV10, with Bader's analysis of the density", "program": "our DFT code", "known_error": "In our tests on over 100 crystals, our DFT code's and VASP's mean charges of an element differed by 0.01 e in the median, and by about 0.3 e at most, in perchlorates, where our DFT code's match a calculation with all the electrons."}, "notes": ["A Bader charge is not an oxidation state: in a salt it's usually smaller, and in an alloy it also counts how the atoms share the space.", "Our own script averages the atoms' charges, and gives any maximum of the density on a bond between two like atoms of a non-metal or metalloid to those atoms.", "The values leave out spin–orbit coupling.", "The remaining notes are on the crystal's structure and ground state.", "The gap in r²SCAN+rVV10 is typically 20 to 30% too narrow, by our tests."], "structure": {"cell": {"a": 10.512, "b": 11.012, "c": 7.649}, "sites": [["Tl", "4a", 0, 0, 0], ["Tl", "8b", 0.25, 0.25, 0.0477], ["V", "4a", 0, 0, 0.5108], ["Se", "8c", 0, 0.1714, 0.341], ["S", "8d", 0.1653, 0, 0.6747]], "relaxed_in": "r²SCAN+rVV10", "starting_structure": "a calculated one from the Materials Project"}, "values": {"mean_charges_e": {"Tl": 0.59, "V": 1.51, "Se": -0.79, "S": -0.85}, "mean_basin_volumes_Å3": {"Tl": 28.9, "V": 10.3, "Se": 32.6, "S": 29.5}}, "ground_state": {"method": "r²SCAN+rVV10", "program": "our DFT code", "energy_above_hull_meV_per_atom": 0, "magnetic_order": "none"}, "run_times": {"this_property": ["Our DFT code, r²SCAN+rVV10 single point with Bader charges (8 atoms, 192 k-points): 53 s on 4 vCPUs (Intel Xeon)."]}}